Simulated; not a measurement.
{"material": "FeAl on InP(001)", "family": "semiconductors under one contact", "design": {"semiconductor": "InP", "face": "(001)", "contact": "FeAl"}, "method": "Our DFT code. The contact is strained by up to 7% to fit the semiconductor's face, in up to eight orientations. For each, the learned potential PET-MAD searches where the two crystals end and how their outer atoms lie. Cells are ranked by its interface energy plus its energy for straining 1 nm of the contact. The lowest four, of those within 0.4 J/m² of the lowest, are relaxed in r²SCAN with PAW at 480 eV. Each alternates semiconductor and contact, with no vacuum and two interfaces, which are searched separately. Unless the face is polar, its barrier is the mean of the two. The electrostatic potential in the semiconductor's middle places the bulk's HSE06 band edges against r²SCAN's Fermi level, and the result is the mean over the cells. A cell's k-mesh is shifted to leave out the zone's centre and its other high-symmetry points, so that r²SCAN's narrow gap holds the Fermi level back less. VASP supplied the edges' small steps from the k-mesh to the true extrema, and the valence edge's rise by spin–orbit coupling.", "check_against_measurements": {"summary": "The calculated electron barriers were compared with 84 published values, for cleanly laid metals and a few silicides on 16 semiconductors, and their difference between two semiconductors under one contact was 0.42 eV off (root mean square), or 0.38 eV without two partly finished cases. Diamond, SiC, GaN and ZnO were then set aside, as their barriers had been 0.6 to 1.2 eV off in separate checks of changing the contact, and on the other eleven it was 0.30 eV off, against 0.58 eV for predicting none, with barriers that were 0.16 eV too low on average, and nearly 0.4 eV on ZnS, ZnTe and CdTe. The difference between two contacts on one III–V crystal was worse than predicting none, and so was that between two nitrides or other such compounds on Si or Ge. On Ge, counting a later comparison, six of the seven contacts that were calculated under 0.35 eV measure 0.49 to 0.60. The ordered alloys, InAs, GaSb, AlSb, AlP, BP, BAs, BeTe, CdSe, the polar faces of CdS, compound contacts on any of these but Si and Ge, hole barriers, interface energies and the effect of changing the face are unchecked.", "properties": {"electron barrier": {"bar": "missed, with an error in a change of 0.42 eV, against a bar of 0.40 and 1.50 for predicting no change, once two partly finished cases are counted", "least_change_taken_as_resolved": "0.45 eV"}}, "failed": {"a barrier's change between two contacts on one III–V crystal": "an error in a change of 0.22 eV, against a bar of 0.40 and 0.17 for predicting no change", "a barrier's change between two nitrides or other such compounds on Si or Ge": "an error in a change of 0.36 eV, against a bar of 0.40 and 0.26 for predicting no change"}}, "no_result": "3 of its 4 cells gave no result, as their electrons didn't reach self-consistency, their distances or energies were impossible, or their runs were lost.", "run_times": ["structure search with the learned potential PET-MAD, 5 runs (144 to 183 atoms): 607 to 989 s each on 16 vCPUs (AMD EPYC, Intel Xeon).", "r²SCAN relaxation in our DFT code, with no result, 3 runs: 3,377 to 16,503 s each on 16 vCPUs (AMD EPYC, Intel Xeon).", "r²SCAN relaxation in our DFT code (144 atoms): 4,409 s on 16 vCPUs (AMD EPYC).", "r²SCAN single point in our DFT code (144 atoms): 1,267 s on 60 vCPUs (AMD EPYC)."]}